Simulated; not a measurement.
{"formula": "Ga7Se10", "space_group": "R32", "property": "Seebeck coefficient against doping and temperature", "of": {"carriers": "electrons"}, "method": {"name": "Boltzmann equation at a constant relaxation time, on r²SCAN's bands with spin–orbit coupling and without rVV10", "program": "The DFT code and BoltzTraP2 26.3.1", "known_error": "In our only tests with gaps over 1 eV in r²SCAN, on three oxides and TiCoSb, whose gaps reach 2.2 eV, it fell short of all 14 measured coefficients, typically by a third. Our checks add no k-points between the lines that a note describes, so a value can occasionally be off by several times what they show, above all where many bands cross near an edge, as in a supercell."}, "notes": ["Each mass is that of one parabolic band with as many electrons and the same conductivity or Seebeck coefficient.", "The values without an axis are for grains of all orientations side by side.", "While one sign of carrier conducts, the coefficient depends on how the relaxation time changes with energy, and not on its length. The second set of values has scattering in proportion to the density of states, which in doped crystals missed measurements by more, nearly always falling short, and sometimes had the wrong sign.", "The highest power factor is sought among the dopings of 10¹⁷ to 10²¹ per cm³ that give the coefficient the carriers' own sign, and leave the Fermi level within 0.5 eV of the gap.", "Doping only moves the Fermi level in the static crystal's bands, which is crude at 10²¹ per cm³. Phonon drag and polarons are left out, and whether the crystal can be so doped or so heated isn't calculated.", "The remaining notes are on the crystal's structure and ground state.", "The gap in r²SCAN+rVV10 is typically 20 to 30% too narrow, by our tests."], "values": {"net_doping_per_cm3": [1e+18, 1e+19, 1e+20, 1e+21], "seebeck_coefficient_microvolt_per_K": {"300 K": [-555, -371, -225, -71], "600 K": [-692, -494, -300, -112], "900 K": [-733, -534, -337, -142]}, "seebeck_coefficient_with_scattering_by_density_of_states_microvolt_per_K": {"300 K": [-368, -179, -18, -8], "600 K": [-530, -332, -142, -16], "900 K": [-606, -408, -213, -55]}, "seebeck_coefficient_by_axis_microvolt_per_K": {"a": {"300 K": [-538, -355, -220, -80], "600 K": [-691, -494, -300, -112], "900 K": [-730, -532, -334, -137]}, "c": {"300 K": [-581, -394, -232, -59], "600 K": [-694, -496, -300, -112], "900 K": [-736, -538, -340, -148]}}, "conductivity_over_relaxation_time_1e18_per_ohm_m_s": {"300 K": [0.033, 0.31, 2.4, 16], "600 K": [0.017, 0.17, 1.6, 13], "900 K": [0.013, 0.13, 1.3, 11]}, "conductivity_over_relaxation_time_by_axis_1e18_per_ohm_m_s": {"a": {"300 K": [0.029, 0.27, 2.0, 14], "600 K": [0.015, 0.15, 1.4, 11], "900 K": [0.011, 0.11, 1.1, 8.9]}, "c": {"300 K": [0.039, 0.38, 3.2, 20], "600 K": [0.022, 0.22, 2.1, 16], "900 K": [0.017, 0.17, 1.7, 14]}}, "undoped_seebeck_coefficient_microvolt_per_K": {"900 K": -807}, "undoped_seebeck_coefficient_with_scattering_by_density_of_states_microvolt_per_K": {"900 K": -1027}, "undoped_seebeck_coefficient_by_axis_microvolt_per_K": {"a": {"900 K": -941}, "c": {"900 K": -654}}, "undoped_conductivity_over_relaxation_time_1e18_per_ohm_m_s": {"900 K": 2.8e-05}, "undoped_conductivity_over_relaxation_time_by_axis_1e18_per_ohm_m_s": {"a": {"900 K": 2.2e-05}, "c": {"900 K": 3.9e-05}}, "undoped_carriers_of_each_sign_per_cm3": {"900 K": 1800000000000000.0}, "fermi_level_above_the_conduction_band_bottom_eV": {"300 K": [-0.07, -0.01, 0.05, 0.14], "600 K": [-0.26, -0.14, -0.02, 0.13], "900 K": [-0.47, -0.29, -0.11, 0.1]}, "conductivity_mass_in_electron_masses": {"300 K": [0.86, 0.92, 1.2, 1.8], "600 K": [1.6, 1.6, 1.7, 2.2], "900 K": [2.2, 2.2, 2.2, 2.7]}, "seebeck_mass_in_electron_masses": {"300 K": [1.6, 1.8, 2.6, 2.5], "600 K": [2.3, 2.3, 2.4, 2.1], "900 K": [2.1, 2.1, 2.1, 1.9]}, "highest_power_factor_over_relaxation_time_1e10_W_per_m_K2_s": {"300 K": 15, "600 K": 21, "900 K": 23}, "doping_at_that_power_factor_per_cm3": {"300 K": 3e+20, "600 K": 4e+20, "900 K": 6e+20}, "seebeck_coefficient_at_that_power_factor_microvolt_per_K": {"300 K": -157, "600 K": -184, "900 K": -190}, "gap_of_these_bands_eV": 2.02}, "structure": {"cell": {"a": 13.298, "c": 16.694}, "sites": [["Ga", "6c", 0, 0, 0.0733], ["Ga", "18f", 0.0047, 0.4179, 0.7494], ["Ga", "18f", 0.0794, 0.1938, 0.2713], ["Se", "6c", 0, 0, 0.3306], ["Se", "9d", 0.5861, 0, 0], ["Se", "9e", 0.1749, 0, 0.5], ["Se", "18f", 0.0311, 0.465, 0.393], ["Se", "18f", 0.0557, 0.8648, 0.1311]], "relaxed_in": "r²SCAN+rVV10", "starting_structure": "a guess, made by putting other elements into another crystal's structure, and relaxing or resizing it with learned potentials"}, "ground_state": {"method": "r²SCAN+rVV10", "program": "dft", "energy_above_hull_meV_per_atom": 3, "magnetic_order": "none"}, "notes_on_the_results": {"notes": ["The bands have a gap of 2.02 eV, against a gap of 2.04 eV without spin–orbit coupling.", "Within 0.3 eV of their bottom, the conduction bands have minima at Γ (one valley), at a point near k = (0.35, 0, 0.54) (2 valleys, in one spin–orbit branch, 0.07 eV higher), at the zone-boundary point k = (0.5, 0, 0.5) (one valley, in one spin–orbit branch, 0.10 eV higher) and at the zone-boundary point k = (0.5, 0, 0.5) (3 valleys, 0.13 eV higher). Here k is in the reciprocal axes of the conventional cell. Valleys with a barrier of under 15 meV between them count as one. Where the coupling parts the spins, a valley that is named for a point may lie beside it. Where two bands cross, the interpolation can make the crossing look like a valley.", "The sums count the calculated bands' states within 1.2 eV of the band edges, with BoltzTraP2's limit on the Fermi function's argument (fd._FD_XMAX) set to 60. For the second set, our script finds the mean squared velocity at each energy in bins of 0.005 meV, on up to eight randomly shifted k-meshes.", "BoltzTraP2 interpolated the bands from 321 k-points that symmetry leaves distinct, and misses further points near the edges by about 1 meV. The crystal's lattice planes lie up to 9.5 Å apart, so each k-point near a band edge was put on a line of 12 across the zone, at right angles to those planes. As a check, the sums were repeated with lines of half as many, with other random shifts. That changes the given tables of Seebeck coefficients and conductivities by 3% or less, with a coefficient's size taken as at least 86 μV/K and at most 500.", "The undoped values hang on the gap, and the coefficient above all on the assumption that electrons and holes have the same relaxation time. At 900 K they hold only for a perfect crystal, since a real one's defects can outnumber so few carriers. At 300 and 600 K so few carriers cross the gap that they aren't given."]}, "run_times": {"this_property": ["r²SCAN single point (34 atoms, 3×3×3 k-mesh): 56 s on 4 vCPUs (AMD EPYC).", "r²SCAN single point (34 atoms, 54 k-points): 32 s on 16 vCPUs (AMD EPYC).", "r²SCAN single point with band energies, 2 runs (34 atoms, 3×3×3 k-mesh): 30 s (bands at 11 k-points) and 41 s (bands at 25 k-points) on 16 vCPUs (AMD EPYC).", "r²SCAN+SOC single point with band energies, 3 runs (34 atoms, 3×3×3 k-mesh): from 2.8 min (bands at 12 k-points) to 13 min (bands at 72 k-points) on 16 vCPUs (Intel Xeon), summing to 24 min.", "r²SCAN+SOC single point with band energies, 3 runs (34 atoms, 3×3×3 k-mesh): from 11 min (bands at 79 k-points) to 39 min (bands at 78 k-points) on 16 vCPUs (Intel Xeon), summing to 74 min.", "BoltzTraP2, band interpolation and Boltzmann transport, 2 runs (34 atoms, 40 bands): 18 s (321 irreducible k-points) and 19 s (235 irreducible k-points) on 4 vCPUs (AMD EPYC).", "BoltzTraP2, band interpolation and search for valleys (34 atoms, 40 bands, 91 irreducible k-points): 1 s on 4 vCPUs (AMD EPYC).", "Together these used 27 vCPU-hours."]}}